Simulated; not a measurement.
{"formula": "RhAg2Au8", "space_group": "C2/m", "property": "orbital make-up of the electronic states", "method": {"name": "r²SCAN, with Löwdin's projections of the states", "program": "our DFT code", "known_error": "In our tests on 61 crystals, our DFT code and VASP agreed within 0.05 eV on a centre and 1 point on a share nine times in ten, but another choice of orbitals often changes a share by 10 to 60% of itself, and typically moves a centre by 0.1 eV, or by 0.3 for an early metal's d and 0.7 for a metal's p."}, "notes": ["Our DFT code projects the states on free atoms' orbitals, made orthogonal by Löwdin's method, and our own script averages over energy, so counts and shares are approximate.", "A shell's centre is the mean energy of the middle 80% of its filled states, over all its element's atoms, and its marks are the means around their 10% and 90% points. Its count includes its share of the bonds, so a formally empty shell has one too.", "Energies are from the Fermi level, and states are counted down to −12 eV. A shell may have gaps between its marks, so its centre is a mean and needn't be a level. Weight in a distant band can pull a mark far out, and the centre too.", "Densities of states are of both spins, and are converged to about 5%, except beside narrow peaks and in dips. Those at the Fermi level are averaged over about 0.1 eV, so beside a steep edge they take in its tail.", "These states are calculated without spin–orbit coupling, which would split Au 5d."], "caution": "Some of these results are doubtful; see the notes after them.", "structure": {"cell": {"a": 14.73, "b": 4.135, "c": 6.396, "beta": 104.93}, "sites": [["Rh", "2a", 0, 0, 0], ["Ag", "4i", 0.3635, 0, 0.82], ["Au", "4i", 0.0893, 0, 0.4477], ["Au", "4i", 0.1787, 0, 0.9076], ["Au", "4i", 0.273, 0, 0.3628], ["Au", "4i", 0.4566, 0, 0.2646]], "relaxed_in": "r²SCAN", "starting_structure": "a calculated one from the Alexandria database"}, "values": {"filled_shells": {"Rh 4d": {"electrons_per_atom": 8.6, "centre_eV": -1.42, "lower_mark_eV": -4.6, "upper_mark_eV": -0.4}, "Ag 4d": {"electrons_per_atom": 9.8, "centre_eV": -4.54, "lower_mark_eV": -6.2, "upper_mark_eV": -2.7}, "Au 5d": {"electrons_per_atom": 9.8, "centre_eV": -4.27, "lower_mark_eV": -6.3, "upper_mark_eV": -2.3}}, "states_at_the_fermi_level_per_eV_per_atom": 0.34, "mean_states_per_eV_per_atom_in_ranges_from_the_fermi_level": {"−1.5 to 0 eV": 0.67, "−0.3 to 0 eV": 0.42, "0 to 0.3 eV": 0.35, "0 to 1.5 eV": 0.3}, "shares_at_the_fermi_level_percent": {"Rh 4d": 34, "Au 5d": 19, "Ag 4d": 3, "the rest": 44}, "states_at_the_fermi_level_per_eV_per_atom_of_its_element": {"Rh 4d": 1.3, "Ag 4d": 0.065, "Au 5d": 0.089}}, "ground_state": {"method": "r²SCAN", "program": "our DFT code", "energy_above_hull_meV_per_atom": 58, "magnetic_order": "none"}, "notes_on_the_results": {"notes": ["Within 1.5 eV of the Fermi level the density of states, per eV and atom and averaged over about 0.1 eV, is highest (1.16) at −0.75 eV. It stays above half of that from −1.28 to −0.53 eV. Within 1.5 eV of the Fermi level it is lowest (0.26) at +0.95 eV.", "The rest of the states lies in shells that aren't named, such as most elements' outer s, or in no orbital, as between the atoms. At the Fermi level it is so large that the named shells are a poor description. Most metals' empty p shells aren't projected on, so their neighbours' counts and shares take in part of that weight."]}, "run_times": {"this_property": ["Our DFT code, r²SCAN single point with density of states (11 atoms, 486 k-points, 3,179-point k-mesh for the density of states): 1.9 min on 16 vCPUs (AMD EPYC)."]}}